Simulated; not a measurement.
{"formula": "La3Mg4Ge4", "space_group": "Immm", "property": "relaxed structure and formation energy", "method": {"name": "r²SCAN", "program": "dft", "known_error": "On alloys and other crystals with few anions or none in our tests, it missed measured formation enthalpies by 0.05 eV per atom and volumes by 1.5% on average. Its competing phases and elements may have used any of our builds. Put on one zero, their energies agreed within 0.13 meV per atom in nine of ten, but about one magnetic run in fifty ended in another state."}, "notes": ["A learned potential took the relaxation's first steps, and DFT finished it. No distortion of lower symmetry was looked for, except any that an order of spins or orbitals brings, so the crystal may be unstable against one.", "The hull is built from a list of measured and predicted phases of these elements, in the same method. Most of those were relaxed by a learned potential and then loosely by DFT, which in a few left the potential's cell as it was.", "The states at the Fermi level are averaged over about 0.1 eV.", "A label such as La1 counts that element's sites, in the structure's order.", "The formation energy is relative to double hcp La, hcp Mg and diamond Ge.", "Our list of phases has no other structure of this formula, so none was compared."], "caution": "Some of these results are doubtful; see the notes after them.", "structure": {"cell": {"a": 4.301, "b": 8.298, "c": 14.761}, "sites": [["La", "2a", 0, 0, 0], ["La", "4j", 0.5, 0, 0.3955], ["Mg", "8l", 0, 0.3125, 0.324], ["Ge", "4h", 0, 0.2254, 0.5], ["Ge", "4i", 0, 0, 0.2318]], "relaxed_in": "r²SCAN", "before_relaxation": {"source": "a calculated one from the Alexandria database", "space_group": "Immm", "cell": {"a": 4.328, "b": 8.236, "c": 14.852}, "sites": [["La", "2a", 0, 0, 0], ["La", "4j", 0.5, 0, 0.3936], ["Mg", "8l", 0, 0.3127, 0.3249], ["Ge", "4h", 0, 0.2227, 0.5], ["Ge", "4i", 0, 0, 0.2321]]}}, "values": {"formation_energy_eV_per_atom": -0.674, "energy_above_hull_meV_per_atom": 34, "cohesive_energy_eV_per_atom": 3.78, "band_gap_eV": 0.0, "states_at_fermi_level_per_eV_per_atom": 0.29, "unenhanced_sommerfeld_coefficient_mJ_per_K2_per_mol_of_atoms": 0.68, "density_g_per_cm3": 5.07, "volume_Å3_per_atom": 23.94, "magnetic_order": "ferromagnetic", "kind_of_order_is_decided_in_this_method": false, "net_moment_μB_per_formula_unit": 0.71, "dimensions_of_bonding": 3, "is_polar": false, "nearest_neighbours_Å": {"Mg–Ge": 2.7, "La–La": 3.09, "La–Ge": 3.13}, "neighbours": {"La1": "6 Ge (4 at 3.13 and 2 at 3.42 Å) and 8 Mg at 3.71 Å", "La2": "1 La at 3.09 Å, 6 Ge (2 at 3.23 and 4 at 3.24 Å) and 6 Mg (4 at 3.53 and 2 at 3.59 Å)", "Mg": "4 Ge (1 at 2.70, 2 at 2.78 and 1 at 2.93 Å), 3 Mg (1 at 3.11 and 2 at 3.24 Å) and 5 La (2 at 3.53, 1 at 3.59 and 2 at 3.71 Å)", "Ge1": "2 Mg at 2.70 Å (149° apart) and 6 La (2 at 3.13 and 4 at 3.24 Å)", "Ge2": "6 Mg (4 at 2.78 and 2 at 2.93 Å) and 3 La (2 at 3.23 and 1 at 3.42 Å)"}, "shortest_distances_of_other_pairs_Å": {"Ge–Ge": 3.74}, "lowest_mixture_of_other_formulas": [{"formula": "La4Mg7Ge6", "space_group": "C2/m", "share_of_atoms": 0.773, "formation_energy_eV_per_atom": -0.665}, {"formula": "La2MgGe2", "space_group": "P4/mbm", "share_of_atoms": 0.227, "formation_energy_eV_per_atom": -0.854, "structure_is_by_analogy": true}], "energy_above_that_mixture_meV_per_atom": 34}, "notes_on_the_results": {"notes": ["The relaxed crystal is itself among the listed phases, one from Alexandria.", "The magnetic order is undecided, since a rougher run with opposed spins, which are slight within the atomic spheres, ended near or below parallel spins and wasn't followed up. DFT often gives a metal weak moments that the real one lacks, so this one's may not be real.", "Its electrons could fill whole bands, but these overlap the next by at least 0.97 eV."]}, "run_times": {"relaxation_and_ground_state": ["The learned potential PET-MAD, first guess at the structure, which DFT may not use (11 atoms): 12 s on 4 vCPUs (AMD EPYC).", "r²SCAN single point, 2 runs (11 atoms): 10 s (192 k-points, light settings) and 17 s (40 k-points, spin-polarised) on 4 vCPUs (AMD EPYC).", "r²SCAN single point, 11 runs: from 9 s (11 atoms, 192 k-points, spin-polarised, light settings) to 37 s (22 atoms, 96 k-points, spin-polarised, light settings) on 16 vCPUs (AMD EPYC), summing to 4.2 min.", "r²SCAN relaxation (11 atoms, 160 k-points, spin-polarised, 5 steps): 22 s on 16 vCPUs (AMD EPYC).", "r²SCAN single point with band energies (11 atoms, 384 k-points, bands at 176 k-points, spin-polarised): 39 s on 16 vCPUs (AMD EPYC).", "Together these used 86 vCPU-minutes."]}}